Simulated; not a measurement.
{"formula": "CdSiN2", "space_group": "Pna2_1", "property": "electronic permittivity and Born charges", "method": {"name": "HSE06 perturbation theory, with the ions held, on the structure from r²SCAN", "program": "dft", "known_error": "In our tests of HSE06 on 19 crystals without moments, the electronic permittivity was typically 2% from the measured one, and at worst 35% too low."}, "notes": ["Those differ slightly, which adds to the error of any difference between the runs, and can by itself fail a check.", "The indices and the reflectance, at normal incidence, hold well below the gap and above the vibrations, and the polarisability is by Clausius and Mossotti's relation. A single permittivity is a mean over directions, and the single index and the reflectance follow from the mean electronic permittivity. The principal indices are listed lowest first, and the birefringence is their spread.", "Tensors have x along a and y in the plane of a and b, and a Born tensor is that of the atom at its site's listed position, with a row for each direction of the field. An element's sites are numbered in the structure's order.", "The structure's stability wasn't tested in HSE06.", "The remaining notes are on the crystal's structure and ground state.", "The gap in r²SCAN is typically 20 to 30% too narrow, by our tests."], "caution": "Some of these results are doubtful; see the notes after them.", "structure": {"cell": {"a": 5.379, "b": 6.714, "c": 5.25}, "sites": [["Cd", "4a", 0.0756, 0.1241, 0], ["Si", "4a", 0.0628, 0.6248, 0.0036], ["N", "4a", 0.0375, 0.5801, 0.3303], ["N", "4a", 0.1244, 0.1696, 0.4274]], "relaxed_in": "r²SCAN", "starting_structure": "a calculated one from the Alexandria database"}, "values": {"electronic_permittivity": 5.02, "refractive_index": 2.24, "principal_refractive_indices": [2.197, 2.256, 2.268], "birefringence": 0.071, "reflectance_below_the_gap": 0.147, "electronic_polarisability_Å3_per_formula_unit": 6.48, "electronic_permittivity_tensor": [[4.82, 0, 0], [0, 5.14, 0], [0, 0, 5.09]], "born_charges_e": [{"site": "Cd", "mean": 2.22, "tensor": [[2.09, -0.04, -0.05], [0.04, 2.26, -0.05], [0, 0.06, 2.32]]}, {"site": "Si", "mean": 3.28, "tensor": [[3.29, 0.17, 0.09], [-0.15, 3.25, 0.25], [-0.09, -0.18, 3.31]]}, {"site": "N1", "mean": -2.76, "tensor": [[-2.28, -0.19, 0.14], [-0.21, -2.76, 0.47], [0.12, 0.47, -3.23]]}, {"site": "N2", "mean": -2.75, "tensor": [[-3.1, 0.45, -0.07], [0.45, -2.74, -0.2], [-0.11, -0.13, -2.39]]}]}, "ground_state": {"method": "r²SCAN", "program": "dft", "energy_above_hull_meV_per_atom": 17, "magnetic_order": "none"}, "notes_on_the_results": {"notes": ["The field's k-mesh was a little too coarse. So HSE06's response is corrected by two thirds of the change that r²SCAN shows from that mesh to a converged one, since HSE06's electronic permittivity changed by about that share in our tests. Uncorrected, the mean electronic permittivity is 4.96.", "The remaining notes are on the crystal's structure and ground state.", "Learned potentials relaxed some other structures of this formula and put them higher, and DFT didn't calculate them, so one may still be lower."]}, "run_times": {"this_property": ["HSE06 single point (16 atoms, 24 k-points): 14 s on 16 vCPUs (AMD EPYC).", "HSE06 DFPT permittivity and Born charges with their ground state (16 atoms, 24 k-points): 7.2 min on 16 vCPUs (AMD EPYC).", "r²SCAN DFPT permittivity and Born charges with their ground state (16 atoms, 24 k-points): 2.0 min on 4 vCPUs (AMD EPYC).", "r²SCAN DFPT permittivity and Born charges with their ground state (16 atoms, 72 k-points, further k-points of its own for the field's response): 20 s on 16 vCPUs (AMD EPYC).", "Together these used 2.2 vCPU-hours."]}}